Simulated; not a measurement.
{"formula": "SrPtP", "space_group": "P2_13", "property": "optical response and colour of a metal", "method": {"name": "r²SCAN", "program": "dft", "known_error": "In our tests on 21 metals, its reflectance near 633 nm missed the measured one by 4 percentage points in the median, but by 19 to 28 in copper, TiN and AuAl₂, and in an earlier test by 38 in VN."}, "notes": ["The spectrum is that of independent particles, without local fields or spin–orbit coupling. The free electrons' damping isn't calculated, but taken as 0.1 eV. The transitions between bands are smeared by 0.1 eV, and their lifetimes, which would smooth peaks and dips, are left out.", "A reflectance is a flat surface's at normal incidence, and the colour is that of its mirror reflection in daylight. They and ε are means over polarisations. The film is free-standing and has that mean ε, and the sunlight is AM1.5G. The sphere is far smaller than the wavelength, and a value for a range is a mean over photon energy. The dip is the lowest clear local minimum from 390 to 750 nm, and its place is only rough."], "caution": "Some of these results are doubtful; see the notes after them.", "values": {"unscreened_plasma_energy_of_free_electrons_eV": null, "lowest_plasmon_eV": null, "interband_onset_eV": null, "reflectance_percent": {"450 nm": 44, "550 nm": 40, "633 nm": 34, "650 nm": 37}, "permittivity_at_633_nm": {"ε1": 5.3, "ε2": 9.0}, "dip_in_reflectance": {"wavelength_nm": 630, "reflectance_percent": 34}, "interband_ε2": {"0.5 eV": 36, "0.75 eV": 41, "1 eV": 28, "1.25 eV": 13, "1.5 eV": 10, "2 eV": 9.1, "3 eV": 10, "5 eV": 5.3}, "colour_CIELAB": {"L*": 69, "a*": -3, "b*": -5, "C*": 6}, "sunlight_absorbed_by_an_opaque_piece_percent": 55, "daylight_through_a_10_nm_film_percent": 36, "absorption_of_a_small_sphere_in_water_um2_per_um3": {"400 to 700 nm": 16, "700 to 1350 nm": 8.3}, "mean_interband_ε2_from_800_to_2500_nm": 25}, "structure": {"cell": {"a": 6.398}, "sites": [["Sr", "4a", 0.1031, 0.1031, 0.1031], ["Pt", "4a", 0.4076, 0.4076, 0.4076], ["P", "4a", 0.8239, 0.8239, 0.8239]], "relaxed_in": "r²SCAN", "starting_structure": "a calculated one from the Open Quantum Materials Database"}, "ground_state": {"method": "r²SCAN", "program": "dft", "energy_above_hull_meV_per_atom": 0, "magnetic_order": "none"}, "notes_on_the_results": {"notes": ["In this method it is a semimetal, whose few free carriers depend on how the Fermi level is smeared. Their plasma energy comes out about 1.4 eV, which is too rough to count as a value, and the plasmon gets none either.", "Up to 8 eV, the mean ε₂ of the transitions between bands has local peaks of 43 at 0.7 eV, 14 at 2.6 eV and 12 at 3.4 eV. It is already over 1 at 0.3 eV, the lowest energy that is looked at, so no onset is given.", "Between 0.5 and 5 eV, a small sphere of it in water absorbs with its most prominent peak at 1.89 eV, where its cross-section for each volume is 13 μm² per μm³ and ε is 3.8 + 10i. By 5 eV that cross-section has risen further, to 61. The sphere's plasmon needs ε₁ near −3.5 and a small ε₂."]}, "run_times": {"this_property": ["r²SCAN single point with independent-particle optics (12 atoms, 250 k-points, 115 empty bands, k·p interpolation between the k-points): 24 min on 4 vCPUs (AMD EPYC)."]}}